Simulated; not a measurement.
{"formula": "Ni2HfGe", "space_group": "Cmcm", "property": "relaxed structure and formation energy", "method": {"name": "r²SCAN", "program": "dft", "known_error": "On alloys and other crystals with few anions or none in our tests, it missed measured formation enthalpies by 0.05 eV per atom and volumes by 1.5% on average. Its competing phases and elements may have used any of our builds. Put on one zero, their energies agreed within 0.13 meV per atom in nine of ten, but about one magnetic run in fifty ended in another state."}, "notes": ["A learned potential took the relaxation's first steps, and DFT finished it. No distortion of lower symmetry was looked for, except any that an order of spins or orbitals brings, so the crystal may be unstable against one.", "The values with spin–orbit coupling rest on a further run, with no atom moved. All the others leave it out.", "The hull is built from a list of measured and predicted phases of these elements, in the same method. Most of those were relaxed by a learned potential and then loosely by DFT, which in a few left the potential's cell as it was.", "In our tests the cohesive energies of 22 transition metals missed by 0.4 eV per atom on average, and a compound carries its elements' errors in proportion.", "The states at the Fermi level are averaged over about 0.1 eV.", "The formation energy is relative to ferromagnetic fcc Ni, hcp Hf and diamond Ge.", "Our list of phases has no other structure of this formula, so none was compared."], "values": {"formation_energy_eV_per_atom": -0.58, "energy_above_hull_meV_per_atom": 69, "cohesive_energy_eV_per_atom": 5.47, "band_gap_eV": 0.0, "states_at_fermi_level_per_eV_per_atom": 0.58, "unenhanced_sommerfeld_coefficient_mJ_per_K2_per_mol_of_atoms": 1.36, "density_g_per_cm3": 10.93, "volume_Å3_per_atom": 14.0, "magnetic_order": "none", "formation_energy_with_spin_orbit_eV_per_atom": -0.581, "band_gap_with_spin_orbit_eV": 0.0, "states_at_fermi_level_with_spin_orbit_per_eV_per_atom": 0.58, "dimensions_of_bonding": 3, "is_polar": false, "nearest_neighbours_Å": {"Ni–Ge": 2.4, "Hf–Ge": 2.71}, "neighbours": {"Ni": "3 Ge at 2.40 Å, 2 Ni at 2.52 and 2.57 Å and 5 Hf (2 at 2.77, 2 at 2.83 and 1 at 3.25 Å) [2 more Ni at 3.02 Å]", "Hf": "3 Ge (1 at 2.71 and 2 at 2.75 Å), 10 Ni (4 at 2.77, 4 at 2.83 and 2 at 3.25 Å) and 2 Hf at 3.41 Å", "Ge": "6 Ni at 2.40 Å and 3 Hf (1 at 2.71 and 2 at 2.75 Å)"}, "shortest_distances_of_other_pairs_Å": {"Ge–Ge": 3.63}, "lowest_mixture_of_other_formulas": [{"formula": "Hf6Ni16Ge7", "space_group": "Fm-3m", "share_of_atoms": 0.604, "formation_energy_eV_per_atom": -0.592, "structure_is_from": "the Materials Project"}, {"formula": "HfNiGe", "space_group": "F-43m", "share_of_atoms": 0.312, "formation_energy_eV_per_atom": -0.802, "structure_is_by_analogy": true}, {"formula": "HfNi3", "space_group": "R-3m", "share_of_atoms": 0.083, "formation_energy_eV_per_atom": -0.498, "structure_is_from": "the Materials Project"}], "energy_above_that_mixture_meV_per_atom": 69}, "structure": {"cell": {"a": 3.625, "b": 9.54, "c": 6.476}, "sites": [["Ni", "8f", 0, 0.1292, 0.0551], ["Hf", "4c", 0, 0.4434, 0.25], ["Ge", "4c", 0, 0.7272, 0.25]], "relaxed_in": "r²SCAN", "before_relaxation": {"source": "a calculated one from the Alexandria database", "space_group": "Cmcm", "cell": {"a": 3.635, "b": 9.654, "c": 6.544}, "sites": [["Ni", "8f", 0, 0.128, 0.0546], ["Hf", "4c", 0, 0.4442, 0.25], ["Ge", "4c", 0, 0.7275, 0.25]]}}, "notes_on_the_results": {"notes": ["The relaxed crystal is itself among the listed phases, one from Alexandria.", "No lower state came from starting with parallel or opposed spins."]}, "run_times": {"relaxation_and_ground_state": ["The learned potential PET-OMat, first guess at the structure, which DFT may not use (8 atoms): 10 s on 4 vCPUs (Intel Xeon).", "r²SCAN single point, 11 runs: from 7 s (8 atoms, 288 k-points, light settings) to 75 s (16 atoms, 144 k-points, spin-polarised, light settings) on 4 vCPUs, summing to 4.8 min.", "r²SCAN relaxation (8 atoms, 320 k-points, 6 steps): 28 s on 4 vCPUs (Intel Xeon 6975P-C).", "r²SCAN single point with band energies (8 atoms, 384 k-points, bands at 332 k-points): 42 s on 4 vCPUs (Intel Xeon Platinum 8375C).", "r²SCAN single point with density of states (8 atoms, 162 k-points, 1,296-point k-mesh for the density of states): 16 s on 4 vCPUs (AMD EPYC 9R45).", "r²SCAN+SOC single point with density of states (8 atoms, 162 k-points, 1,296-point k-mesh for the density of states): 99 s on 4 vCPUs (Intel Xeon 6975P-C).", "Together these used 32 vCPU-minutes."]}}